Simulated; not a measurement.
{"formula": "BaSrSnSe4", "space_group": "Ama2", "property": "Bader charges", "method": {"name": "r²SCAN+rVV10, with Bader's analysis of the density", "program": "our DFT code", "known_error": "In our tests on over 100 crystals, our DFT code's and VASP's mean charges of an element differed by 0.01 e in the median, and by about 0.3 e at most, in perchlorates, where our DFT code's match a calculation with all the electrons."}, "notes": ["A Bader charge is not an oxidation state: in a salt it's usually smaller, and in an alloy it also counts how the atoms share the space.", "Our own script averages the atoms' charges, and gives any maximum of the density on a bond between two like atoms of a non-metal or metalloid to those atoms.", "The values leave out spin–orbit coupling.", "The remaining notes are on the crystal's structure and ground state.", "The gap in r²SCAN+rVV10 is typically 20 to 30% too narrow, by our tests.", "With spin–orbit coupling a gap in r²SCAN+rVV10 is usually too narrow, so it needn't be nearer the real one than the gap without."], "values": {"mean_charges_e": {"Ba": 1.46, "Sr": 1.55, "Sn": 1.25, "Se": -1.06}, "mean_basin_volumes_Å3": {"Ba": 27.2, "Sr": 21.4, "Sn": 20.1, "Se": 38.7}}, "structure": {"cell": {"a": 10.942, "b": 10.936, "c": 7.542}, "sites": [["Ba", "4a", 0, 0, 0], ["Sr", "4b", 0.25, 0.1944, 0.4575], ["Sn", "4b", 0.25, 0.2788, 0.9792], ["Se", "4b", 0.25, 0.0758, 0.8113], ["Se", "4b", 0.25, 0.4396, 0.7395], ["Se", "8c", 0.0605, 0.2785, 0.1739]], "relaxed_in": "r²SCAN+rVV10", "starting_structure": "a calculated one, made by putting other elements into a structure from the Materials Project or the Crystallography Open Database and relaxing it with the learned potential PET-OMat"}, "ground_state": {"method": "r²SCAN+rVV10", "program": "our DFT code", "energy_above_hull_meV_per_atom": 20, "magnetic_order": "none"}, "run_times": {"this_property": ["Our DFT code, r²SCAN+rVV10 single point with Bader charges (14 atoms, 96 k-points): 69 s on 4 vCPUs (AMD EPYC)."]}}